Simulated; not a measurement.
{"title": "A matched pair for the selective deposition of Ru: Ru(tmm)(CO)₃, with BuSH as the inhibitor, on Ru(0001) and on bare HfO₂", "precursor": "Ru(tmm)(CO)₃ [tricarbonyl(trimethylenemethane)ruthenium]", "inhibitor": "BuSH [butanethiol]", "co-reactant": "H₂ [hydrogen]", "series": ["Selective deposition: Ru(tmm)(CO)₃ [tricarbonyl(trimethylenemethane)ruthenium], after BuSH [butanethiol], on two surfaces. The first is bare Ru(0001), and the second is each member in turn"], "method": "Plane-wave PAW DFT, on periodic slabs. Learned potentials quenched any glass and proposed the poses and paths, and r²SCAN+rVV10 refined the lowest, so it gives the structures, bond lengths and charges. The other functionals' energies are single points on those structures, with hybrids only where the slab has a gap. A lower pose or path may exist, and only a few sorts of first reaction were searched. On a layer those were up to three sorts at what is left of the surface, and one attack on the inhibitor.", "known_errors": "Such calculations failed our test of whether they predict a measured selectivity. A kinetic rule, which we fixed beforehand, turned their energies into a call of growth on one surface, on the other, or with no selectivity. It was right for 22 of 50 published cases (44%), where always saying “no selectivity” is right for 25. Of the 25 selective cases it got 6 and had 3 backwards, and it called 9 of the other 25 selective. Where all the functionals agreed it was right for 19 of 38. On 24 further cases it got 11, as does that same guess. This tests the slabs, the energies and that rule together, and says nothing of any one energy's accuracy. The simpler comparisons of rates that are given here weren't tested themselves, and neither they nor the methods' agreement should be read as a forecast of whether or where a film grows. Each surface is one small, ideal patch, which is taken to stay as it is. A rate is that of the most reactive site that was found, however scarce, so a face with few such sites can seem as reactive as one with many. Steps, grain boundaries, dirt, later reactions, the precursor's decomposition in the gas and the growth of nuclei are left out, so a ratio of first steps' rates isn't a film's selectivity. This method's transition states missed our check against measurements: r²SCAN+rVV10 put 18 of 19, mostly of small molecules on silicon and metals, lower against the gas than experiments do, and was off by 0.38 eV on average (76% of their mean size, or 3.7 decades in a rate at 250 °C), and rev-vdW-DF2 by 0.30 eV (59%). A second check judged r²SCAN+rVV10's mean errors by pass marks that we fixed beforehand. Its measurements are mostly of small molecules, and its desorptions mostly of weakly bound ones, near 200 K. The 55 free-energy barriers to desorption from metals were 22% off, mostly too high, which passes, but is no better than guessing one value for all (rev-vdW-DF2 was 30% off, mostly too low, and misses). Without Au and Ag r²SCAN+rVV10's error is 32%, which would miss. The 31 on bare oxides and graphite were 18% off, which passes (rev-vdW-DF2 was 29% off, and misses). The 20 prefactors of desorption were 1.5 decades off, mostly too high, which only just passes, but is no better than guessing one value for all. The 16 free-energy barriers to a first reaction on metals were 26% off, mostly too low, which misses (rev-vdW-DF2 was 26% off, mostly too low, and misses). The 14 free-energy barriers to a layer's decomposition on metals were 51% off, mostly too high, which misses, and is no better than guessing one value for all (rev-vdW-DF2 was 50% off, and misses). The worst was four times too high, in a perfect layer that left its fragments no free site, and 3 more layers gave no value. The 10 chances that a precursor reacts at a collision were 4.2 decades off, too high in 8, which misses, and is no better than guessing one value for all (rev-vdW-DF2 was 4.0 decades off, too high in 8, and misses). About half of those references are our estimates from the dose that saturates a face, whereas the calculation is for its best site. The 12 chances that H₂ or CH₄ reacts at a collision with a metal were 1.6 decades off, too high in 12, which passes (rev-vdW-DF2 was 1.0 decades off, too high in 10, and passes). The 43 full layers' densities were 27% off, which misses. On metals the outcome was right for 42 of 43 molecules that react on heating, and 18 of 27 that leave whole, which misses. Another 5 of its slowest cases hadn't ended. No rate was checked for a precursor of Mo, Ru or Hf, on a native oxide, or for any precursor on a layer.", "definitions": "Energies are electronic ones, in eV, with no zero-point term. A binding energy, a top and a reaction energy count from the surface and the molecule apart, and are negative where they lie lower. A reaction's top is its highest saddle, or what stands in for one, and its products may lie higher still. Its barrier is that top above the whole molecule's bound state, as it's given. No barrier was searched between that state and the gas or a path's start, so the desorption barrier is taken as the binding's size. A reaction's values are those of the site where its path was followed, and its product may lie lower at another. A table of the fastest reaction's rates takes each method's own fastest at each temperature. But on a layer each reaction's way in from the gas was followed too, and gives the top where it's the harder step. A layer's loss counts from the intact layer, with any co-reactant apart. It's that of one of the better-held molecules, so a weaker one may go sooner, and the last ones later. A method that has no value for it is given r²SCAN+rVV10's in the fates. Those and the uptakes are a freshly dosed layer's, before any co-reactant. A star marks what is bound to the surface, and ·H a molecule or ligand that has taken up a hydrogen.", "rates": {"about": "Rates are by transition-state theory, from each named method's energies on r²SCAN+rVV10's structures, with a value for each temperature. The spread is the range of the methods' logarithms. rev-vdW-DF2 and optB88-vdW are close kin, so their agreement shows little. Gases are ideal, with their translation, rigid rotation, symmetry number and spin. Calculated vibrations are r²SCAN+rVV10's harmonic ones, of the whole molecule and of the surface's light atoms that it engages. A small imaginary one counts as real, and any under 50 cm⁻¹ is raised to that. Estimated vibrations come from a rule of ours, which turns a gas's rigid motions into soft vibrations and is fitted to calculated ones, so their prefactors are only typical ones. On 919 calculated states, most of them outside that fit, it misses the free energy's thermal part by 12% on average (about 13-fold in a rate at 280 °C), and by far more with bulky ligands, so it's shifted to match a like calculated state where there is one. For a bulky precursor that is bonded or reacting on an insulator's layer, that shift instead comes from fits of ours to how tightly its structure is held, made on about 4,000 calculated states. With each face left out in turn, they miss those states' thermal part by 5% on average (about threefold in a rate at 250 °C). They're less sure in the most crowded states, and at a top that is no saddle. On a conductor's layer the same fits are used, and are less sure, since they were made on insulators. They're corrected there by half of their mean miss on the clean face, for that precursor or else for others. Every site is taken to cover 0.2 nm², to match the calculated one, to ignore its neighbours and to trap each molecule that strikes it while it's empty. Desorption follows from that by detailed balance. “At once” marks a constant over kT/h, about 10¹³ s⁻¹, where this theory fails and no spread is given. A reaction's rate is how fast an unreacted site is converted for good, if that were its only reaction. A product can fall back until its by-product leaves, or until a further step uses it up, which is assumed to take a second. Only the time that a site spends unreacted is counted, so a rate can exceed that step's. A reaction with no barrier, whose product lies below the bound molecule, is taken straight from the gas, with no wait as that molecule, so its rate is an upper limit. A layer's group that leaves as a molecule counts as lost only once it's in the gas. An H atom that splits off an arriving molecule on a metal is assumed not to return. The rate includes the wait for a molecule, so it can't exceed the collisions, and methods that all reach that limit may still differ on the barrier. Tunnelling, other conformers and a weakly bound molecule's free gliding are left out, so the spread isn't the whole error. These are single steps on an ideal face, and not rates of growth.", "celsius": [150, 250, 350], "pressures_Pa": {"precursor": 10, "inhibitor": 100, "co-reactant": 100}}, "surfaces": {"Ru(0001)": {"is": "bare Ru(0001)", "work_function_eV": {"r²SCAN+rVV10": 5.15}}, "bare HfO₂": {"is": "bare amorphous HfO₂", "note": "This is one patch of 1.2 nm² of one glass, whose sites differ from each other and from other patches'.", "slab's_band_edges_from_the_vacuum_eV": {"r²SCAN+rVV10": {"highest_filled": -7.09, "lowest_empty": -2.8}, "HSE06-D3(BJ)": {"highest_filled": -7.79, "lowest_empty": -2.43}}}}, "precursor_on_the_clean_surfaces": {"Ru(0001)": {"cell": "1.01 nm², 64 atoms before the gas, 3×3 k-points and 540 eV", "doubts": ["Some of these results are doubtful; see the notes after them."], "whole_molecule": {"held_by": "10 bonds between its C and the face's Ru, 3 bonds between its Ru and the face's Ru and 1 bond between its O and the face's Ru", "shortest_distances_Å": {"its C to the face's Ru": 2.0, "its Ru to the face's Ru": 2.66, "its O to the face's Ru": 2.19}, "its_most_stretched_bond": "Ru–C, by 61%", "bader_charge_of_the_bound_molecule_e": -1.39, "binding_energy_eV": {"r²SCAN+rVV10": -4.17, "rev-vdW-DF2": -3.54, "optB88-vdW": -3.2, "spread": "0.97 eV (23%)"}, "vibrations": "calculated", "desorption": {"log10_prefactor_per_second_at_250_C": 18.9, "log10_rate_constant_per_second": {"r²SCAN+rVV10": [-32.3, -22.5, -15.8], "rev-vdW-DF2": [-24.7, -16.3, -10.7], "optB88-vdW": [-20.7, -13.1, -8.0], "spread": [11.6, 9.4, 7.8]}}}, "fastest_reaction_by_r²SCAN+rVV10_at_250_C": {"equation": "Ru(tmm)(CO)₃ → C₇H₅O₃Ru* + H*, by C–H scission", "doubts": ["Its top is the highest structure on the lowest way through all that DFT's search calculated, and may be no true saddle.", "Some of these results are doubtful; see the notes after them."], "sort": "scission of one of its C–H bonds", "lengths_at_its_top_Å": {"C–H, parting": 1.57}, "bader_charge_of_the_gas's_atoms_at_its_end_e": -1.74, "reaction_energy_eV": {"r²SCAN+rVV10": -4.55, "rev-vdW-DF2": -3.88, "optB88-vdW": -3.49, "spread": "1.06 eV (23%)"}, "vibrations": "calculated", "log10_prefactor_per_second_at_250_C": 13.1, "notes_on_the_results": {"doubts": ["An approximate top stands in for its transition state, so its rate is rough."]}}, "other_reactions": [{"equation": "Ru(tmm)(CO)₃ → Ru(tmm)(CO)₂* + CO*", "doubts": ["Some of these results are doubtful; see the notes after them."], "r²SCAN+rVV10": {"reaction_energy_eV": -4.26}, "notes_on_the_results": {"doubts": ["At 250 °C its product mostly falls back.", "Its top has no imaginary vibration among the atoms that were moved, so it's very flat, or needs more of the face to move.", "Its reaction energy is that of a lower form of the product, to which no way was calculated."]}}], "notes_on_the_results": {"doubts": ["The bound molecule has a bond far longer than in the gas (Ru–C, by 61%), so it's only loosely called whole. Its binding, and the barriers that count from it, are those of a molecule that has already opened or partly come apart."]}}, "bare HfO₂": {"cell": "1.19 nm², 93 atoms before the gas, 1×1 k-points and 540 eV", "doubts": ["Some of these results are doubtful; see the notes after them."], "whole_molecule": {"held_by": "1 bond between its C and the face's Hf, 1 bond between its Ru and the face's O and 1 bond between its O and the face's Hf", "shortest_distances_Å": {"its C to the face's Hf": 2.41, "its Ru to the face's O": 2.11, "its O to the face's Hf": 2.4}, "its_most_stretched_bond": "Ru–C, by 69%", "bader_charge_of_the_bound_molecule_e": -0.01, "binding_energy_eV": {"r²SCAN+rVV10": -1.24, "rev-vdW-DF2": -0.82, "optB88-vdW": -1.11, "HSE06-D3(BJ)": -1.22, "ωB97M-V": -1.16, "spread": "0.42 eV (34%)"}, "vibrations": "calculated", "desorption": {"log10_prefactor_per_second_at_250_C": 18.6, "log10_rate_constant_per_second": {"r²SCAN+rVV10": [4.4, 7.1, 8.9], "rev-vdW-DF2": [9.4, 11.2, 12.4], "optB88-vdW": [6.0, 8.4, 10.0], "HSE06-D3(BJ)": [4.7, 7.4, 9.1], "ωB97M-V": [5.4, 8.0, 9.7], "spread": [5.0, 4.1, 3.5]}}}, "fastest_reaction_by_r²SCAN+rVV10_at_250_C": {"equation": "Ru(tmm)(CO)₃ → RuC₇H₆O₃*, with new covalent bonds", "doubts": ["Some of these results are doubtful; see the notes after them."], "sort": "a reaction in which its C bonds to the face's O", "lengths_at_its_top_Å": {"C–O, forming": 2.01}, "bader_charge_of_the_gas's_atoms_at_its_end_e": -0.18, "reaction_energy_eV": {"r²SCAN+rVV10": -1.52, "rev-vdW-DF2": -1.08, "optB88-vdW": -1.23, "HSE06-D3(BJ)": -1.5, "ωB97M-V": -1.36, "spread": "0.44 eV (29%)"}, "vibrations": "calculated", "log10_prefactor_per_second_at_250_C": 12.7, "notes_on_the_results": {"doubts": ["By r²SCAN+rVV10 at 250 °C its product mostly falls back, so its rate rests on the assumed further step, and would be higher if that is quicker."]}}, "other_reactions": [{"equation": "Ru(tmm)(CO)₃ → Ru(tmm)(CO)₂* + CO", "r²SCAN+rVV10": {"reaction_energy_with_the_by_product_in_the_gas_eV": -0.27}}], "notes_on_the_results": {"doubts": ["The bound molecule has a bond far longer than in the gas (Ru–C, by 69%), so it's only loosely called whole. Its binding, and the barriers that count from it, are those of a molecule that has already opened or partly come apart."]}}}, "inhibitor_on_the_clean_surfaces": {"Ru(0001)": {"cell": "1.01 nm², 64 atoms before the gas, 3×3 k-points and 510 eV", "whole_molecule": {"held_by": "2 bonds between its S and the face's Ru", "shortest_distances_Å": {"its S to the face's Ru": 2.3}, "bader_charge_of_the_bound_molecule_e": -0.01, "binding_energy_eV": {"r²SCAN+rVV10": -2.08, "rev-vdW-DF2": -1.77, "optB88-vdW": -1.71, "spread": "0.37 eV (18%)"}, "vibrations": "calculated", "desorption": {"log10_prefactor_per_second_at_250_C": 18.3, "log10_rate_constant_per_second": {"r²SCAN+rVV10": [-5.8, -1.2, 1.9], "rev-vdW-DF2": [-2.1, 1.8, 4.5], "optB88-vdW": [-1.4, 2.4, 4.9], "spread": [4.4, 3.6, 3.0]}}}, "fastest_reaction_by_r²SCAN+rVV10_at_250_C": {"equation": "BuSH → SBu* + H*, by S–H scission", "sort": "scission of its S–H bond", "lengths_at_its_top_Å": {"S–H, parting": 1.4}, "bader_charge_of_the_gas's_atoms_at_its_end_e": -0.54, "reaction_energy_eV": {"r²SCAN+rVV10": -3.55, "rev-vdW-DF2": -3.14, "optB88-vdW": -3.02, "spread": "0.53 eV (15%)"}, "vibrations": "calculated", "log10_prefactor_per_second_at_250_C": 12.3}, "other_reactions": [{"equation": "BuSH → C₄H₉S* + H*, by C–H scission", "doubts": ["Some of these results are doubtful; see the notes after them."], "r²SCAN+rVV10": {"reaction_energy_eV": -2.51}, "notes_on_the_results": {"doubts": ["Its reaction energy is that of a lower form of the product, to which no way was calculated."]}}]}, "bare HfO₂": {"cell": "1.19 nm², 93 atoms before the gas, 1×1 k-points and 540 eV", "whole_molecule": {"held_by": "1 bond between its S and the face's Hf and 1 hydrogen bond between its H and the face's O", "shortest_distances_Å": {"its S to the face's Hf": 2.67, "its H to the face's O": 1.8}, "its_most_stretched_bond": "S–H, by 4%", "bader_charge_of_the_bound_molecule_e": 0.07, "binding_energy_eV": {"r²SCAN+rVV10": -1.7, "rev-vdW-DF2": -1.48, "optB88-vdW": -1.66, "HSE06-D3(BJ)": -1.81, "ωB97M-V": -1.67, "spread": "0.33 eV (19%)"}, "vibrations": "calculated", "desorption": {"log10_prefactor_per_second_at_250_C": 18.3, "log10_rate_constant_per_second": {"r²SCAN+rVV10": [-1.0, 2.7, 5.2], "rev-vdW-DF2": [1.8, 5.0, 7.1], "optB88-vdW": [-0.4, 3.2, 5.6], "HSE06-D3(BJ)": [-2.3, 1.7, 4.3], "ωB97M-V": [-0.5, 3.1, 5.5], "spread": [4.1, 3.3, 2.8]}}}, "fastest_reaction_by_r²SCAN+rVV10_at_250_C": {"equation": "BuSH → SBu* + H*, by S–H scission", "doubts": ["Some of these results are doubtful; see the notes after them."], "sort": "scission of its S–H bond", "bader_charge_of_the_gas's_atoms_at_its_end_e": 0.04, "reaction_energy_eV": {"r²SCAN+rVV10": -2.28, "rev-vdW-DF2": -1.95, "optB88-vdW": -2.11, "HSE06-D3(BJ)": -2.47, "ωB97M-V": -2.32, "spread": "0.52 eV (23%)"}, "vibrations": "calculated", "notes_on_the_results": {"doubts": ["No barrier was found on the path to its product, so its rate is an upper limit.", "Its reaction energy is that of a lower form of the product, to which no way was calculated."]}}}}, "inhibitor_layers": {"Ru(0001)": {"form": "a layer of C₄H₉S from BuSH, held by S–Ru bonds (BuSH → C₄H₉S* + ½ H₂)", "molecules_in_the_cell": 9, "molecules_per_nm2": 5.7, "height_Å": 7.7, "bonds_to_the_face": {"S–Ru": {"for_each_molecule": 2.8, "mean_Å": 2.37}}, "share_of_the_face_hidden_from_above": 0.99, "widest_opening_from_above_Å": 0.2, "widest_opening_with_one_missing_Å": 2.3, "energy_of_adding_the_first_eV": {"r²SCAN+rVV10": -2.93, "rev-vdW-DF2": -2.64, "optB88-vdW": -2.6, "spread": "0.33 eV (11%)"}, "loss_by_heat": {"equation": "C₄H₉S* → C₄H₉* + S*", "doubts": ["Some of these results are doubtful; see the notes after them."], "reaction_energy_eV": {"r²SCAN+rVV10": 0.16, "rev-vdW-DF2": 0.11, "optB88-vdW": 0.09, "spread": "0.07 eV (44%)"}, "vibrations": "calculated and estimated", "log10_rate_of_crossing_its_top_per_molecule_per_second": {"r²SCAN+rVV10": [4.7, 6.3, 7.4], "rev-vdW-DF2": [5.4, 6.8, 7.8], "optB88-vdW": [5.0, 6.5, 7.6], "spread": [0.7, 0.5, 0.4]}, "notes_on_the_results": {"doubts": ["By r²SCAN+rVV10 at 250 °C its product mostly falls back, so its rate of crossing is an upper limit on its decomposing by this path.", "In C₄H₉S* → C₄H₉* + S* nothing was followed to the gas. Its products were reached by no joined path, and may still lie far above their lowest places. So the molecule may decompose nearly as fast as it crosses that top.", "Its reaction energy is that of a lower form of the product, to which no way was calculated.", "The layer is crowded, in that its weakest molecule gains 1.0 eV less than a lone one in r²SCAN+rVV10. Any one molecule's loss can relieve that, so a fast loss may only thin the layer.", "Some states of C₄H₉S* → C₄H₈ + SH* were found at another of the layer's molecules than its first path, so the atoms that are listed for those may be a bystander's."]}}, "loss_by_H₂": {"equation": "C₄H₉S* + H₂ → BuSH + H*", "doubts": ["Some of these results are doubtful; see the notes after them."], "note": "In r²SCAN+rVV10 its top is crossed far faster than this, and the rate is set by the escape of what leaves.", "reaction_energy_with_the_by_product_adsorbed_eV": {"r²SCAN+rVV10": 0.46, "rev-vdW-DF2": 0.58, "optB88-vdW": 0.65, "spread": "0.19 eV (41%)"}, "reaction_energy_with_the_by_product_in_the_gas_eV": {"r²SCAN+rVV10": 1.57, "rev-vdW-DF2": 1.49, "optB88-vdW": 1.74, "spread": "0.25 eV (16%)"}, "vibrations": "calculated", "log10_rate_per_molecule_per_second": {"r²SCAN+rVV10": [-9.5, -5.2, -2.9], "rev-vdW-DF2": [-7.8, -4.5, -2.4], "optB88-vdW": [-10.8, -6.9, -4.3], "spread": [3.0, 2.4, 1.9]}, "notes_on_the_results": {"doubts": ["Another proposed path, which might be lower, came to nothing in DFT.", "A stretch of its way has no located saddle, and a higher one may lie there.", "Its saddle is very loose, or another motion's.", "This is of H₂'s binding. No bound state of the whole molecule was found.", "The layer is crowded, in that its weakest molecule gains 1.0 eV less than a lone one in r²SCAN+rVV10. Any one molecule's loss can relieve that, so a fast loss may only thin the layer."]}}}, "bare HfO₂": {"form": "a layer of C₄H₉S and H from BuSH, held by S–Hf bonds (BuSH → C₄H₉S* + H*)", "doubts": ["Some of these results are doubtful; see the notes after them."], "molecules_in_the_cell": 1, "molecules_per_nm2": 0.8, "height_Å": 3.4, "bonds_to_the_face": {"S–Hf": {"for_each_molecule": 1.0, "mean_Å": 2.49}}, "share_of_the_face_hidden_from_above": 0.33, "widest_opening_from_above_Å": 7.6, "face's_protons_left_in_the_cell": {"O–H": 1}, "energy_of_adding_the_first_eV": {"r²SCAN+rVV10": -2.28, "rev-vdW-DF2": -1.95, "optB88-vdW": -2.11, "HSE06-D3(BJ)": -2.47, "ωB97M-V": -2.32, "spread": "0.52 eV (23%)"}, "loss_by_heat": {"equation": "C₄H₉S* → C₄H₈ + S* + H*", "reaction_energy_with_the_by_product_in_the_gas_eV": {"r²SCAN+rVV10": 1.32, "rev-vdW-DF2": 1.25, "optB88-vdW": 1.36, "HSE06-D3(BJ)": 1.41, "ωB97M-V": 1.25, "spread": "0.16 eV (12%)"}, "vibrations": "calculated", "log10_rate_per_molecule_per_second": {"r²SCAN+rVV10": [-14.0, -8.8, -5.2], "rev-vdW-DF2": [-12.5, -7.6, -4.2], "optB88-vdW": [-12.5, -7.6, -4.2], "HSE06-D3(BJ)": [-16.7, -10.9, -7.0], "ωB97M-V": [-18.7, -12.5, -8.4], "spread": [6.2, 4.9, 4.2]}}, "notes_on_the_results": {"doubts": ["The layer that we call full hides 33% of the face, not counting the face's own groups, and has an opening 7.6 Å wide. One more molecule can be added, and only our criterion on its energy stops the layer there."]}}}, "precursor_on_a_full_layer": {"Ru(0001)": {"note": "These take the layer as given, though r²SCAN+rVV10 doesn't show it to stay at 150 or 250 or 350 °C.", "whole_molecule": {"held_by": "no bond or hydrogen bond, going by distances", "shortest_distances_Å": {"its C to an inhibitor's H": 2.79}, "height_of_its_Ru_above_the_undisturbed_layer's_highest_heavy_atom_Å": 3.1, "bader_charge_of_the_bound_molecule_e": -0.01, "binding_energy_eV": {"r²SCAN+rVV10": -0.4, "rev-vdW-DF2": -0.31, "optB88-vdW": -0.5, "spread": "0.19 eV (48%)"}, "vibrations": "estimated", "desorption": {"log10_rate_constant_per_second": {"r²SCAN+rVV10": ["at once", "at once", "at once"], "rev-vdW-DF2": ["at once", "at once", "at once"], "optB88-vdW": [12.9, "at once", "at once"]}}}}, "bare HfO₂": {"note": "These take the layer as given, though r²SCAN+rVV10 doesn't show it to stay at 350 °C.", "cell": "1.19 nm², with 108 atoms in the slab and its layer, 1×1 k-points and a cutoff of 540 eV", "not_searched": ["The layer leaves no site for a reaction in which its C bonds to the face's O."], "whole_molecule": {"held_by": "bonding of its O to the face's Hf", "shortest_distances_Å": {"its O to the face's Hf": 2.38}, "height_of_its_Ru_above_the_undisturbed_layer's_highest_heavy_atom_Å": 0.2, "bader_charge_of_the_bound_molecule_e": 0.0, "binding_energy_eV": {"r²SCAN+rVV10": -1.16, "rev-vdW-DF2": -0.91, "optB88-vdW": -1.22, "HSE06-D3(BJ)": -1.23, "ωB97M-V": -1.18, "spread": "0.32 eV (28%)"}, "vibrations": "estimated", "desorption": {"log10_prefactor_per_second_at_250_C": 16.9, "log10_rate_constant_per_second": {"r²SCAN+rVV10": [4.3, 6.7, 8.3], "rev-vdW-DF2": [7.2, 9.1, 10.3], "optB88-vdW": [3.6, 6.1, 7.8], "HSE06-D3(BJ)": [3.5, 6.1, 7.8], "ωB97M-V": [4.0, 6.5, 8.1], "spread": [3.7, 3.0, 2.5]}}}, "fastest_reaction_by_r²SCAN+rVV10_at_250_C": {"equation": "[C₄H₉S]* + Ru(tmm)(CO)₃ → [C₄H₉S]Ru(tmm)(CO)₂* + CO, where the inhibitor's group is in square brackets", "doubts": ["Some of these results are doubtful; see the notes after them."], "sort": "an attack at a lone pair of the inhibitor's S", "lengths_at_its_top_Å": {"Ru–C, parting": 2.72, "Ru–S, forming": 3.27}, "reaction_energy_with_the_by_product_in_the_gas_eV": {"r²SCAN+rVV10": -0.18, "rev-vdW-DF2": 0.04, "optB88-vdW": -0.22, "HSE06-D3(BJ)": -0.28, "ωB97M-V": -0.4, "spread": "0.44 eV (244%)"}, "desorption_barrier_of_the_by_product_eV": {"r²SCAN+rVV10": 0.26, "rev-vdW-DF2": 0.22, "optB88-vdW": 0.3, "HSE06-D3(BJ)": 0.31, "ωB97M-V": 0.27, "spread": "0.09 eV (35%)"}, "vibrations": "calculated and estimated", "log10_prefactor_per_second_at_250_C": 12.9, "notes_on_the_results": {"doubts": ["Its saddle wasn't followed down to the reactants and the products."]}}}}, "precursor_on_a_layer_with_one_molecule_missing": {"Ru(0001)": {"note": "These take the layer as given, though r²SCAN+rVV10 doesn't show it to stay at 150 or 250 or 350 °C.", "not_searched": ["The products of scission of its Ru–CO bond didn't keep their bonds as DFT relaxed them."], "whole_molecule": {"held_by": "no bond or hydrogen bond, going by distances", "shortest_distances_Å": {"its H to an inhibitor's H": 2.17}, "height_of_its_Ru_above_the_undisturbed_layer's_highest_heavy_atom_Å": 2.1, "bader_charge_of_the_bound_molecule_e": -0.01, "binding_energy_eV": {"r²SCAN+rVV10": -0.52, "rev-vdW-DF2": -0.46, "optB88-vdW": -0.69, "spread": "0.23 eV (44%)"}, "vibrations": "estimated", "desorption": {"log10_rate_constant_per_second": {"r²SCAN+rVV10": [12.7, "at once", "at once"], "rev-vdW-DF2": ["at once", "at once", "at once"], "optB88-vdW": [10.6, 12.0, 12.8]}}}, "fastest_reaction_by_r²SCAN+rVV10_at_250_C": {"equation": "Ru(tmm)(CO)₃ → C₇H₅O₃Ru* + H*, by C–H scission", "doubts": ["Some of these results are doubtful; see the notes after them."], "sort": "scission of one of its C–H bonds", "lengths_at_its_top_Å": {"C–H, parting": 1.51}, "reaction_energy_eV": {"r²SCAN+rVV10": -0.26, "rev-vdW-DF2": 0.15, "optB88-vdW": -0.02, "spread": "0.41 eV (158%)"}, "vibrations": "estimated", "log10_prefactor_per_second_at_250_C": 11.2, "notes_on_the_results": {"doubts": ["By r²SCAN+rVV10 at 250 °C its H could return within a second, so its rate holds only if that H is carried off.", "Its saddle wasn't followed down to the reactants and the products."]}}, "other_reactions": [{"doubts": ["Some of these results are doubtful; see the notes after them."], "r²SCAN+rVV10": {"reaction_energy_with_the_by_product_in_the_gas_eV": 0.19}, "notes_on_the_results": {"doubts": ["Its top is a constrained structure, and no saddle.", "Its top is a structure with its bonds held at the far end of the learned potential's path, which was still rising there.", "The path was still rising at its top, so the true one may be higher, unless that rise was only the springs' strain.", "In the learned potential its products didn't keep the equation's bonds while they lay together on the surface, so only their energy apart is given.", "Other bonds changed too, or an inhibitor was pushed up, and the energies include that."]}}]}, "bare HfO₂": "The cell holds one molecule, so this is the clean surface."}, "comparison": {"about": "These are calculated steps on ideal slabs, and no forecast of whether or where a film grows, even where the methods agree. A rule that we built on such steps called 22 of 50 published cases of selective deposition rightly (44%), where always saying “no selectivity” gets 25. What follows comes from the same states as the rates above. The precursor's uptake is how often an empty site gains it for at least a second. Where the bound molecule stays that long, every collision is assumed to count, less any that a calculated saddle before that state turns back. Otherwise it's the collisions times the chance of its likeliest reaction that leaves its central atom there. It has a range where a product can fall back or carry that atom off, or where the whole molecule, if it ignored its neighbours, would fill most sites but leaves within a second, as the further step that uses that state up takes a second or no time. Where r²SCAN+rVV10 has a by-product leave within that second, its calculated exit is the further step, and gives no range. By our own criterion the inhibitor stays where a lone molecule takes the layer's form within 100 s at 100 Pa, and then can't return to the gas within a second. A form that loses an H to a metal, or an acidic one to a bare metallic nitride's N or a metal's adsorbed O (whose hop to the metal is assumed), stays instead unless it's over 0.2 eV uphill in free energy, with that H adsorbed or gone as H₂ at 0.1 Pa, and always where we lack the H's energy. The layer is then taken to be complete, unless heat removes one of its molecules, or takes one over the top of a scission on a metal (other than a β hydrogen's), within a second, which may only thin it, and the precursor then has no rate. Nor has it where a form that wouldn't last crosses such a top, or loses one of two fragments other than H, sooner than it returns to the gas. Otherwise, where no form stays the surface is taken to be clean, though a few molecules may still break there, and where only another form does, whose layer wasn't calculated, the precursor has no rate. A layer is full by our own cut-off on what a further molecule gains, and a missing molecule's site is as it was before the inhibitor came. Further bonds, cross-links and reactions of a molecule's leftover ligands are left out, and only a few sorts of loss were searched. A form that has given off a by-product is assumed not to return, though on a hydroxylated oxide it might, by taking a neighbouring OH's proton.", "the_inhibitor's_fate": {"Ru(0001)": {"r²SCAN+rVV10": ["thins or decomposes", "thins or decomposes", "thins or decomposes"], "rev-vdW-DF2": ["thins or decomposes", "thins or decomposes", "thins or decomposes"], "optB88-vdW": ["thins or decomposes", "thins or decomposes", "thins or decomposes"]}, "bare HfO₂": {"r²SCAN+rVV10": ["stays", "stays", "doesn't stay"], "rev-vdW-DF2": ["stays", "doesn't stay", "doesn't stay"], "optB88-vdW": ["stays", "stays", "doesn't stay"], "HSE06-D3(BJ)": ["stays", "stays", "stays"], "ωB97M-V": ["stays", "stays", "doesn't stay"]}}, "log10_of_the_precursor's_uptake_on_Ru(0001)_over_that_on_bare HfO₂": {"without the inhibitor": {"r²SCAN+rVV10": ["0.0 to 2.4", "0.0 to 5.6", "0.1 to 6.6"], "rev-vdW-DF2": ["0.2 to 7.5", "0.9 to 9.8", "1.7 to 9.0"], "optB88-vdW": ["0.0 to 5.8", "0.0 to 6.9", "0.3 to 6.6"], "spread": [5.1, 4.2, 2.4]}}, "at_250_C": {"the inhibitor": "By r²SCAN+rVV10, on Ru(0001) the inhibitor thins or decomposes, and on bare HfO₂ it stays. On Ru(0001) heat breaks up a better-held molecule of the layer in very roughly 10^-6 s (C₄H₉S* → C₄H₉* + S*, +0.2 eV), though its fragments may rejoin. What that leaves can differ from the calculated gap. On bare HfO₂ one more molecule would still lower the free energy, by about 0.3 eV, so a real layer may be denser, and may block better. On bare HfO₂ the layer that we call full hides only 33% of the face, not counting any groups of the face's own. On bare HfO₂ no rate is given for the layer's loss by H₂. By rev-vdW-DF2, on bare HfO₂ it doesn't stay.", "without the inhibitor": "By r²SCAN+rVV10, on Ru(0001) the precursor binds by 4.2 eV and stays, and is assumed to be taken up at every collision, which is an upper limit, as any barrier on its way in is left out. On Ru(0001) its bound state already has a bond far longer than in the gas, and so is partly reacted. On bare HfO₂ the precursor is taken up by reacting (Ru(tmm)(CO)₃ → RuC₇H₆O₃*, with new covalent bonds), at about 10^-1 s⁻¹, or at about 10^4 s⁻¹ if that product, which can fall back, is used up at once. Its calculated uptake is left undecided between the two by all 3 methods."}}, "run_times": {"about": "Measured hours of all the calculations that this pair draws on, most of which other records share. A card is a GPU.", "programs": ["dft", "dft", "PET-MAD-S 1.6.0", "dft-python", "simple-dftd3 1.7"], "r²SCAN+rVV10": {"core_hours": 2317.33}, "rev-vdW-DF2": {"core_hours": 312.55}, "optB88-vdW": {"core_hours": 315.22}, "HSE06-D3(BJ)": {"core_hours": 139.78}, "ωB97M-V": {"core_hours": 504.22, "card_hours": 0.01}, "searches, and other runs": {"core_hours": 1009.4, "card_hours": 0.26}}}